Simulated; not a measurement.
{"formula": "AgBr", "space_group": "Fm-3m", "property": "effective masses", "method": {"name": "r²SCAN without spin–orbit coupling or phonons, as the bare bands' conductivity masses, averaged over each edge's carriers at 300 K", "program": "The DFT code and BoltzTraP2 26.3.1", "known_error": "In our tests against HSE06 with spin–orbit coupling, r²SCAN's mean masses were 8% off for the electrons of 12 semiconductors and 13% off for the holes of nine, which were mostly too light."}, "notes": ["The distance to the next band is the least at one k-point, among the states within 0.1 eV of the edge.", "Spin–orbit coupling splits a degenerate valence top, and in our tests on nine cubic crystals made the holes' density-of-states mass 1.8 times lighter.", "The remaining notes are on the crystal's structure and ground state.", "r²SCAN puts Cu's and Ag's filled d levels too high, so such a compound's gap is typically 1 to 2 eV too narrow, and can close."], "values": {"electron_mass_mₑ": 0.22, "electron_density_of_states_mass_mₑ": 0.22, "effective_density_of_conduction_states_at_300_K_per_cm3": 2.6e+18, "conduction_bottom_at": "Γ", "distance_to_the_next_conduction_band_eV": "over 5", "hole_mass_mₑ": 0.69, "hole_density_of_states_mass_mₑ": 5.5, "effective_density_of_valence_states_at_300_K_per_cm3": 3.2e+20, "valence_top_at": "L", "distance_to_the_next_valence_band_eV": 0.0}, "measured": ["The measured electron mass is 0.215 mₑ (quoted by Rui et al., Nanomaterials, 2018).", "Another published value of the electron mass is 0.282 mₑ, a polaron mass, not the bare band mass, by cyclotron resonance (quoted by Devreese, arXiv:0709.4140, 2007).", "A mass that is measured cold, with few carriers, is for the band's edge, and in a polar crystal is raised by phonons, unless it has been corrected for that. A light band usually flattens away from its edge, so a mean over warm carriers is somewhat heavier.", "Measured: electron mass 0.288 m_e (rocksalt, polaron mass, cyclotron resonance).", "Measured: electron mass 0.215 m_e.", "Measured: electron mass 0.29 m_e (polaron).", "Measured: hole mass 0.79 m_e (single crystal, polaron mass; one of two values from band anisotropy, cyclotron resonance).", "Measured: hole mass 1.71 m_e (single crystal, polaron mass; one of two values from band anisotropy, cyclotron resonance)."], "structure": {"cell": {"a": 5.785}, "sites": [["Ag", "4a", 0, 0, 0], ["Br", "4b", 0.5, 0.5, 0.5]], "relaxed_in": "r²SCAN", "starting_structure": "a calculated one from the Materials Project"}, "ground_state": {"method": "r²SCAN", "program": "dft", "energy_above_hull_meV_per_atom": 0, "magnetic_order": "none"}, "notes_on_the_results": {"notes": ["Electrons, whose edge lies at Γ: 0.22 mₑ in all directions. Their density-of-states mass, with all bands and valleys, is 0.22 mₑ. At the edge's own wavevector, the next band lies 9.15 eV higher. Among the states within 0.1 eV of the edge, that vertical distance falls to about 8.81 eV.", "Two bands meet at the valence top, to within 5 meV.", "The remaining notes are on the crystal's structure and ground state.", "The crystal's relaxation began in space group P2_1/m with 4 atoms in the primitive cell, and ended within 0.03 Å of the higher symmetry of space group Fm-3m."]}, "run_times": {"this_property": ["r²SCAN single point with band energies, 6 runs (2 atoms, 6×6×6 k-mesh): from 4 s (bands at 45 k-points) to 6 s (bands at 320 k-points) on 4 vCPUs (AMD EPYC), summing to 31 s.", "BoltzTraP2, band interpolation and Boltzmann transport (2 atoms, 3 bands, 668 irreducible k-points): 52 s on 4 vCPUs (AMD EPYC).", "Together these used 5.5 vCPU-minutes."]}}